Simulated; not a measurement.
{"formula": "Ag2CO3", "space_group": "P2_1/m", "property": "quasiparticle band gap", "method": {"name": "G₀W₀ from r²SCAN with the DFT code's correction for the incomplete basis, without phonons or spin–orbit coupling, but for the values that name the coupling", "program": "The DFT code, with the basis correction from", "known_error": "In our tests on 29 compounds of Ag, G₀W₀ from r²SCAN with the basis correction and the self-energy's diagonal alone missed 16 measured band gaps by 0.2 eV on average (by 7% in the median) and by 0.4 at worst, and was too wide in 4 and too narrow in 12. It lay from 0.27 eV below to 0.70 eV above the 13 measured optical gaps, which excitons can lower, and differed from them by 9% in the median. Spin–orbit coupling was included in those tests."}, "notes": ["For the gap with spin–orbit coupling, each band edge is moved as the coupling moves it in r²SCAN.", "Excitons absorb light below this gap: by some tens of meV in a covalent semiconductor, by up to several tenths of an eV in an oxide, and by 1 to 4 eV where molecular ions or separate groups, such as NO₂⁻ or VO₄³⁻, hold them.", "Coordinates of k are in the reciprocal axes of the conventional cell."], "structure": {"cell": {"a": 3.181, "b": 9.642, "c": 4.904, "beta": 93.62}, "sites": [["Ag", "4f", 0.236, 0.0716, 0.2007], ["C", "2e", 0.797, 0.25, 0.7148], ["O", "2e", 0.9738, 0.25, 0.9603], ["O", "4f", 0.2906, 0.6348, 0.4068]], "relaxed_in": "r²SCAN", "starting_structure": "a measured one from the Crystallography Open Database"}, "values": {"band_gap_eV": 2.36, "gap_type": "indirect", "valence_top_at": "zone-boundary point k = (0, 0, 0.5)", "conduction_bottom_at": "Γ", "least_direct_gap_eV": 3.15, "least_direct_gap_at": "near k = (0.07, 0, 0.21)", "numerical_error_eV": 0.25, "quasiparticle_weight_at_valence_top": 0.76, "quasiparticle_weight_at_conduction_bottom": 0.8, "gap_between_the_same_states_in_r²SCAN_eV": 0.81, "gap_between_the_same_states_with_bare_exchange_eV": 9.2, "band_gap_with_spin_orbit_eV": 2.36, "least_direct_gap_with_spin_orbit_eV": 3.15}, "measured": ["Measured: band gap 2.5 eV (monoclinic)."], "ground_state": {"method": "r²SCAN", "program": "dft", "energy_above_hull_meV_per_atom": 0, "band_gap_eV": 0.81, "magnetic_order": "none"}, "notes_on_the_results": {"notes": ["On 96 k-points, with the screening and the empty bands cut off at 100 eV, G₀W₀'s gap is an unconverged 1.90 eV between the final edge states. Extrapolating the mesh, from 48 and 96 points, changes that by 0.00 eV. The DFT code's own correction for the incomplete basis, taken from two further runs on that finer mesh, one without it and one with it and with the program's own choice of bands and screening cutoff, changes it by +0.46 eV. The numerical error is about ±0.25 eV, mostly from the basis. The basis's share of that error isn't measured for this crystal, but is taken as 40% of the correction, and at least 0.25 eV.", "G₀W₀ more than doubles r²SCAN's gap, so it depends more than usual on that start. In our tests on 14 such crystals (with an extrapolated basis), a start from HSE06 gave 0.1 to 1.3 eV more, with a median of 0.45.", "The compact d levels of Ag converge very slowly with the basis in GW, so where they form a band edge, the gap rests on the DFT code's correction for that basis, and may be off by a few tenths of an eV.", "Spin–orbit coupling changes r²SCAN's gap by under 0.02 eV.", "As is usual, this G₀W₀ takes only the self-energy's diagonal, and linearises the quasiparticle equation. The weights Z are from the runs without the basis correction.", "The DFT code gives the quasiparticle levels and their correction for the basis, and our own scripts extrapolate them in k-points and interpolate them onto a denser mesh of k-points."]}, "run_times": {"this_property": ["G₀W₀@r²SCAN quasiparticle energies with their ground state, 2 runs (12 atoms, 401 bands, 100 eV screening cutoff): 3.1 min (48 k-points) and 9.9 min (96 k-points) on 16 vCPUs (AMD EPYC).", "r²SCAN single point with band energies, 2 runs (12 atoms, 160 k-points): 9 s (bands at 1 k-point) and 23 s (bands at 40 k-points) on 4 vCPUs.", "G₀W₀@r²SCAN quasiparticle energies without the basis correction, with their ground state (12 atoms, 96 k-points, 401 bands, 100 eV screening cutoff): 2.1 min on 4 vCPUs (Intel Xeon).", "G₀W₀@r²SCAN quasiparticle energies with the basis correction, with their ground state (12 atoms, 96 k-points, 275 bands, 100 eV screening cutoff): 2.5 min on 4 vCPUs (Intel Xeon).", "r²SCAN+SOC single point with band energies (12 atoms, 96 k-points, with a search for the band edges): 11 s on one H100 GPU.", "Together these used 3.8 vCPU-hours and 11 s of an H100."]}}